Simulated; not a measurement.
{"fragment": "CH3F", "formula": "CH3F", "face": "Cu(111)", "about": "Part of a network of reactions for the thermal atomic layer deposition of Cu on itself. The slab was cut from the crystal at rev-vdW-DF2's lattice (a = 3.608 Å), and is 6.2 Å thick, with its lowest 50% of atoms held. In rev-vdW-DF2's tests of this slab with Cl, CO and an adatom, a finer k-mesh than the energies' moved an energy of adsorption by up to 0.02 eV (1.4%), a wider cell (where the site was the same) by 0.03 eV (2.2%), and more held layers by 0.04 eV (3.0%), where the percentages are of those energies' mean size.", "method": "Plane-wave PAW DFT. rev-vdW-DF2 made the structures and vibrations, from starts that learned potentials proposed, and r²SCAN+rVV10, optB88-vdW and RPBE are single points on those structures. optB88-vdW is close kin to rev-vdW-DF2, so their agreement shows little, and RPBE has no dispersion, so it binds large fragments too weakly. A star marks what is adsorbed. Each fragment is alone in its cell on a clean face, where a film that grows is crowded and rough. Energies are electronic, with no zero-point energy unless they say so. The slab is Cu64, with its lowest 32 atoms held, in a cell of 0.90 nm² by 25 Å, with a dipole correction. Its k-mesh is 2×2 shifted for structures and 4×4 shifted for energies, which are extrapolated from a Gaussian smearing of 0.2 eV. Each energy had a search for lower electronic states. rev-vdW-DF2's also tested for a magnet, and the other methods have spin only where it found one. Free molecules and solids were relaxed in rev-vdW-DF2 too, in cells and meshes of their own, and each method has one cutoff for them and the slab. Atoms count as bonded within 1.22 times the sum of their covalent radii plus 0.1 Å, and hollows of different stacking aren't told apart. Wavenumbers are with the slab held still, so by the reduced mass the stretch of a bond to one of its atoms is too low, by up to about half where that atom is much the lighter.", "search": "The learned potential PET-MAD relaxed 40 starts, which were made by docking it at random sites. It then tried 16 changes to the lowest. Another learned potential relaxed 96 more starts. DFT relaxed 5 of the proposed structures.", "known_errors": ["Against 9 binding energies of H, O and small molecules on Ru, Rh and Ir, derived from measurements, the mean absolute error was 0.33 eV (29% of the mean size) in rev-vdW-DF2, 0.49 (43%) in r²SCAN+rVV10, 0.33 (29%) in optB88-vdW and 0.29 (25%) in RPBE. In rev-vdW-DF2, all of them were too strong. RPBE's error is mostly that of NH₃ and two alkanes, which it binds too weakly or not at all. In rev-vdW-DF2, 7 differences between them of over 0.2 eV (0.61 on average) were 25% off, and 100% had the right sign. So rev-vdW-DF2 missed our pass mark (0.2 eV and 25%, with differences under 50% off and 85% right in sign). Trends between faces are barely tested. No measured case had a halogen, a precursor or a large ligand, or was on Mo or a compound.", "A random 75 early fragments were searched again, about three times as hard and from another seed. In rev-vdW-DF2 that found a state over 0.1 eV lower (3% of a mean formation energy) in 6 of them, by at most 0.8 eV. The larger ones among them had had about 50 to 65 starts on PET-MAD, where later ones have 112."], "adsorption_energy_eV": {"reaction": "CH3F(g) → CH3F*", "rev-vdW-DF2": -0.18, "r²SCAN+rVV10": -0.28, "optB88-vdW": -0.23, "RPBE": 0.12, "range": "0.40 eV, 198% of their mean size (0.10 eV without RPBE)", "signs": "differ, but only by RPBE's"}, "formation_energy_eV": {"reaction": "CH4(g) + HF(g) → CH3F* + H2(g)", "rev-vdW-DF2": 0.93, "r²SCAN+rVV10": 0.93, "optB88-vdW": 0.84, "RPBE": 1.33, "range": "0.49 eV, 49% of their mean size (0.09 eV without RPBE)", "signs": "agree"}, "desorption": {"about": "Whole, by detailed balance with an ideal gas, assuming that every collision sticks with no barrier, on 15 sites a nm². It may react sooner. The adsorbate's atoms vibrate harmonically on a rigid slab, with imaginary modes and those under 50 cm⁻¹ raised to that, which understates the entropy of what is loosely bound.", "°C": [200, 300, 400], "rev-vdW-DF2_zero_point_change_on_adsorbing_eV": 0.02, "free_energy_of_adsorption_at_10_Pa_eV": {"rev-vdW-DF2": [0.79, 0.98, 1.17], "r²SCAN+rVV10": [0.7, 0.89, 1.07], "optB88-vdW": [0.74, 0.93, 1.11]}, "log10_rate_constant_per_s": {"rev-vdW-DF2": [12.6, 12.7, 12.8], "r²SCAN+rVV10": [11.6, 11.9, 12.1], "optB88-vdW": [12.0, 12.3, 12.4], "range": [1.0, 0.8, 0.7]}, "unbound_at_this_structure_or_too_weakly_bound_for_a_rate_in": ["RPBE"]}, "in_rev-vdW-DF2": {"bonded": "no bond to the slab", "bonds_to_the_slab_Å": "none, and the nearest contact is 2.69 Å", "own_bonds_Å": {"C1–H2": 1.1, "C1–H3": 1.1, "C1–H4": 1.1, "C1–F5": 1.41}, "bader_charge_e": -0.04, "bader_charges_e": {"C1": 0.53, "H2": 0.03, "H3": 0.03, "H4": 0.03, "F5": -0.66}, "work_function_eV": {"clean": 5.02, "with_it": 4.52}, "largest_move_of_a_slab_atom_Å": 0.02, "wavenumbers_cm-1": "24 31 39 63 95 99 973 1146 1147 1419 1432 1433 2937 3020 3037", "structure_Å": "C1 0.00 0.00 3.38; H2 -0.94 -0.48 3.08; H3 0.17 -0.12 4.46; H4 0.00 1.06 3.10; F5 1.06 -0.64 2.71"}, "run_times": ["a search for a fragment's poses with the learned potential PET-MAD (69 atoms): 133 s on 16 vCPUs (AMD EPYC).", "relaxations with a learned potential, and not DFT (69 atoms): 9 s on one shared H100.", "rev-vdW-DF2 relaxation of a slab, 6 runs (64 to 69 atoms): 33 to 507 s each on 16 vCPUs (AMD EPYC, Intel Xeon).", "rev-vdW-DF2 single point on a slab, with a search for lower electronic states, 3 runs (64 to 69 atoms): 22 to 346 s each on 16 vCPUs (AMD EPYC).", "r²SCAN+rVV10 single point on a slab, with a search for lower electronic states, 2 runs (64 to 69 atoms): 210 to 282 s each on 16 vCPUs (AMD EPYC, Intel Xeon).", "optB88-vdW single point on a slab, with a search for lower electronic states, 2 runs (64 to 69 atoms): 70 to 73 s each on 16 vCPUs (AMD EPYC, Intel Xeon).", "RPBE single point on a slab, with a search for lower electronic states, 2 runs (64 to 69 atoms): 50 to 128 s each on 16 vCPUs (AMD EPYC, Intel Xeon).", "rev-vdW-DF2 force constants of an adsorbate by finite differences in the DFT code (69 atoms): 1,479 s on 16 vCPUs (Intel Xeon)."]}